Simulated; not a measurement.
{"series": "Single impacts of Ar on Si₀.₅Ge₀.₅(100)-(2×1), with one H on each dimer atom, along the normal, aimed at point 1 of an evenly scattered sequence", "what_changes": "the impact's energy", "about": "These values are gathered from the members' own records, and the series may have further members that aren't given here. A pair of members is compared in the methods that have both. The methods disagree on it if two put it in opposite orders, each by more than any stated margin, and it's otherwise too close to tell if one is within that margin. Signs are counted likewise. A percentage is null where the mean size is within the margin. Agreement between methods doesn't show that they're right.", "quantities": [{"quantity": "the share of its energy that the projectile takes away, in %", "methods_and_checks": ["Each value is from one trajectory of a neutral atom into a slab at rest, by Born–Oppenheimer dynamics in VASP in the functional that is named. It hasn't been checked against measurements. The periodic cells are small, which can change what leaves and the damage. Such cells were tested against much larger ones with Ar, on a learned potential. Where either cell lost an atom off its top, both lost as many in about 70%. The counts of broken bonds differed by 28% of their mean. Bonds are judged by distance."], "members": [{"member": "25 eV", "note": "In r²SCAN: The Ar is still trapped at the end, and once relaxed lies 2.5 Å beneath the host's top, 2.53 Å from the nearest Si. Knocked off the top: H. Once relaxed, the slab's remaining atoms are within 0.5 Å of their places, and no bond between them is broken or new. Its own record lists a doubt.", "r²SCAN": 0.0}, {"member": "50 eV", "note": "In r²SCAN: The Ar is still trapped at the end, and once relaxed lies 2.8 Å beneath the host's top, 2.63 Å from the nearest Si. Knocked off the top: H₂ (stretched, or already in pieces). Once relaxed, atoms of the slab that have moved by over 1 Å: 2 Ge and 3 Si (the deepest began 2.8 Å beneath the host's top). The furthest move is 2.02 Å. Bonds between its remaining atoms that are broken: 2 Si–Si and 2 Ge–Si. New ones: 2 Si–Si and 1 Ge–Si (2.42 to 2.68 Å). Its own record lists a doubt.", "r²SCAN": 0.0}]}, {"quantity": "the projectile's greatest depth beneath the host's highest atom, in Å", "methods_and_checks": ["Each value is from one trajectory of a neutral atom into a slab at rest, by Born–Oppenheimer dynamics in VASP in the functional that is named. It hasn't been checked against measurements."], "members": [{"member": "25 eV", "note": "Its own record lists a doubt.", "r²SCAN": 3.24}, {"member": "50 eV", "note": "Its own record lists a doubt.", "r²SCAN": 4.41}]}, {"quantity": "the greatest kinetic energy of any of the slab's atoms, in eV", "methods_and_checks": ["Each value is from one trajectory of a neutral atom into a slab at rest, by Born–Oppenheimer dynamics in VASP in the functional that is named. It hasn't been checked against measurements."], "members": [{"member": "25 eV", "note": "Its own record lists a doubt.", "r²SCAN": 4.23}, {"member": "50 eV", "note": "Its own record lists a doubt.", "r²SCAN": 9.0}]}, {"quantity": "the potential energy at the step with the greatest force on the projectile, in eV", "methods_and_checks": ["Single points in VASP on structures from one r²SCAN trajectory for each member, counted from the slab at rest and the projectile far away. All the methods share those structures, and what an impact leaves is partly chance, so their agreement doesn't make a jump between members a trend. No such energy has been checked against a measurement."], "members": [{"member": "25 eV", "note": "Its own record lists a doubt.", "r²SCAN": 9.56, "r²SCAN+rVV10": 9.38, "PBEsol": 8.73, "RPBE": 9.88, "HSE06": 9.89}, {"member": "50 eV", "note": "Its own record lists a doubt.", "r²SCAN": 11.57, "r²SCAN+rVV10": 11.39, "PBEsol": 10.72, "RPBE": 11.88}], "agreement": {"margin": 0.2, "all methods": {"on_each_member's_sign": {"agree": 2, "disagree": 0}, "on_each_pair's_order": {"agree": 1, "disagree": 0}}, "r²SCAN+rVV10 against r²SCAN": {"on_each_member's_sign": {"agree": 2, "disagree": 0}, "on_each_pair's_order": {"agree": 1, "disagree": 0}, "mean_difference": -0.18, "mean_absolute_difference_as_percent_of_the_mean_size": 1.7, "mean_absolute_difference_in_changes_between_members_as_percent_of_their_mean_size": 0.0}, "PBEsol against r²SCAN": {"on_each_member's_sign": {"agree": 2, "disagree": 0}, "on_each_pair's_order": {"agree": 1, "disagree": 0}, "mean_difference": -0.84, "mean_absolute_difference_as_percent_of_the_mean_size": 8.0, "mean_absolute_difference_in_changes_between_members_as_percent_of_their_mean_size": 1.0}, "RPBE against r²SCAN": {"on_each_member's_sign": {"agree": 2, "disagree": 0}, "on_each_pair's_order": {"agree": 1, "disagree": 0}, "mean_difference": 0.315, "mean_absolute_difference_as_percent_of_the_mean_size": 3.0, "mean_absolute_difference_in_changes_between_members_as_percent_of_their_mean_size": 0.5}}}, {"quantity": "the lasting energy of the relaxed slab and of all that left it, in eV", "methods_and_checks": ["Single points in VASP on structures from one r²SCAN trajectory for each member, counted from the slab at rest and the projectile far away. All the methods share those structures, and what an impact leaves is partly chance, so their agreement doesn't make a jump between members a trend. No such energy has been checked against a measurement. The periodic cells are small, which can change what leaves and the damage. Such cells were tested against much larger ones with Ar, on a learned potential. Where either cell lost an atom off its top, both lost as many in about 70%. The counts of broken bonds differed by 28% of their mean. Bonds are judged by distance."], "members": [{"member": "25 eV", "note": "One k-point couples the damage to its periodic images, so each method's value includes +0.03 eV, by which a shifted 2×2 mesh changes r²SCAN's on the same structures. Its own record lists a doubt.", "r²SCAN": 9.26, "r²SCAN+rVV10": 9.07, "PBEsol": 8.47, "RPBE": 9.3}, {"member": "50 eV", "note": "One k-point couples the damage to its periodic images, so each method's value includes +0.36 eV, by which a shifted 2×2 mesh changes r²SCAN's on the same structures. Its own record lists a doubt.", "r²SCAN": 9.35, "r²SCAN+rVV10": 9.17, "PBEsol": 8.52, "RPBE": 8.73}], "agreement": {"margin": 0.3, "all methods": {"on_each_member's_sign": {"agree": 2, "disagree": 0}, "on_each_pair's_order": {"agree": 0, "disagree": 0, "too_close_to_tell": 1}}, "r²SCAN+rVV10 against r²SCAN": {"on_each_member's_sign": {"agree": 2, "disagree": 0}, "on_each_pair's_order": {"agree": 0, "disagree": 0, "too_close_to_tell": 1}, "mean_difference": -0.185, "mean_absolute_difference_as_percent_of_the_mean_size": 2.0, "mean_absolute_difference_in_changes_between_members_as_percent_of_their_mean_size": null}, "PBEsol against r²SCAN": {"on_each_member's_sign": {"agree": 2, "disagree": 0}, "on_each_pair's_order": {"agree": 0, "disagree": 0, "too_close_to_tell": 1}, "mean_difference": -0.81, "mean_absolute_difference_as_percent_of_the_mean_size": 8.7, "mean_absolute_difference_in_changes_between_members_as_percent_of_their_mean_size": null}, "RPBE against r²SCAN": {"on_each_member's_sign": {"agree": 2, "disagree": 0}, "on_each_pair's_order": {"agree": 0, "disagree": 0, "too_close_to_tell": 1}, "mean_difference": -0.29, "mean_absolute_difference_as_percent_of_the_mean_size": 3.5, "mean_absolute_difference_in_changes_between_members_as_percent_of_their_mean_size": null}}}]}